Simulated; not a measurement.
{"formula": "C4H10N2", "space_group": "P2_1/c", "property": "relaxed structure and formation energy", "method": {"name": "r²SCAN+rVV10", "program": "dft", "known_error": "On molecular and organic crystals with hydrogen in our tests, none with a Hubbard U, it put 14 formation energies 0.1 eV per atom below their measured enthalpies, and made volumes 5% too small, on average. Its competing phases and elements may have used any of our builds. Put on one zero, their energies agreed within 0.13 meV per atom in nine of ten, but about one magnetic run in fifty ended in another state."}, "notes": ["The hull is built from a list of measured and predicted phases of these elements, in the same method. Most of those were relaxed by a learned potential and then loosely by DFT, which in a few left the potential's cell as it was.", "The formation energy leaves out zero-point energy, which matters with so much hydrogen, and in our tests those of compounds rich in N–H bonds lay 0.06 to 0.19 eV per atom below their measured enthalpies.", "The cohesive energy is relative to free atoms, and not to free molecules.", "An organic compound can lie far above the hull and still keep, since its bonds change only over high barriers.", "The groups are judged by their atoms' distances, and leave out bonds to metals.", "A label such as C1 counts that element's sites, in the structure's order.", "The formation energy is relative to graphite, H₂ molecules and N₂ molecules.", "Our list of phases has no other structure of this formula, so none was compared.", "In a crystal of molecules, the gap in r²SCAN+rVV10 was typically 35 to 45% narrower than by G₀W₀ in our tests."], "values": {"formation_energy_eV_per_atom": -0.141, "energy_above_hull_meV_per_atom": 122, "cohesive_energy_eV_per_atom": 4.13, "band_gap_eV": 5.06, "gap_is_direct": false, "least_direct_gap_eV": 5.1, "density_g_per_cm3": 1.22, "volume_Å3_per_atom": 7.35, "magnetic_order": "none", "covalent_groups_of_non_metals_per_formula_unit": {"C4H10N2": 1}, "dimensions_of_bonding": 0, "is_polar": false, "nearest_neighbours_Å": {"H–N": 1.03, "C–H": 1.09}, "neighbours": {"C1 and C2": "2 H at 1.09 to 1.11 Å (108° apart), 1 N at 1.46 Å and 1 C at 1.52 Å (N–C–C 109°)", "H1": "1 N at 1.03 Å, facing 1 N at 2.09 Å (N–H···N 168°)", "H2, H3, H4 and H5": "1 C at 1.09 to 1.11 Å", "N": "1 H at 1.03 Å and 2 C at 1.46 Å (C–N–C 111°)"}, "lowest_mixture_of_other_formulas": [{"formula": "NH3", "space_group": "P2_13", "share_of_atoms": 0.5, "formation_energy_eV_per_atom": -0.365, "structure_is_from": "the Materials Project"}, {"formula": "CH4", "space_group": "I-43m", "share_of_atoms": 0.312, "formation_energy_eV_per_atom": -0.258, "structure_is_from": "the Materials Project"}, {"formula": "C", "share_of_atoms": 0.188}], "energy_above_that_mixture_meV_per_atom": 122}, "measured": ["Measured at 293 K: a = 6.082 Å, b = 5.250 Å, c = 8.745 Å and β = 113.14° (Loehlin and Okasako, Acta Crystallographica B, 2007; COD 2102695). The relaxed volume is 8.4% smaller. In the measured cell, the relaxed fractional coordinates put every atom but H within 0.09 Å of its measured place, and every H within 0.26 Å. A measured place of H is often rough, above all where it was found with X-rays, which hardly see H and put it too near the atom that it is bonded to.", "Measured: volume 8.02 Å³/atom (293 K, diffraction).", "Measured: volume 7.78 Å³/atom (150 K, diffraction)."], "structure": {"cell": {"a": 5.944, "b": 5.096, "c": 8.411, "beta": 112.63}, "sites": [["C", "4e", 0.1994, 0.1643, 0.0133], ["C", "4e", 0.2322, 0.5873, 0.6167], ["H", "4e", 0.0291, 0.6941, 0.2198], ["H", "4e", 0.1778, 0.1718, 0.592], ["H", "4e", 0.2724, 0.7486, 0.5438], ["H", "4e", 0.3607, 0.2029, 0.9843], ["H", "4e", 0.387, 0.9314, 0.2401], ["N", "4e", 0.0116, 0.638, 0.6487]], "relaxed_in": "r²SCAN+rVV10", "before_relaxation": {"source": "a measured one from the Crystallography Open Database", "space_group": "P2_1/c", "cell": {"a": 6.082, "b": 5.25, "c": 8.745, "beta": 113.14}, "sites": [["C", "4e", 0.1952, 0.1576, 0.0132], ["C", "4e", 0.2247, 0.5807, 0.6164], ["H", "4e", 0.024, 0.738, 0.205], ["H", "4e", 0.1648, 0.1934, 0.5734], ["H", "4e", 0.2536, 0.7299, 0.5557], ["H", "4e", 0.3435, 0.1887, 0.9926], ["H", "4e", 0.3636, 0.9405, 0.2252], ["N", "4e", 0.0085, 0.6225, 0.6454]]}}, "notes_on_the_results": {"notes": ["DFT reaches this structure both by itself and after a learned potential has taken the relaxation's first steps. No distortion of lower symmetry was looked for, except any that an order of spins or orbitals brings, so the crystal may be unstable against one.", "Its volume ends 8% smaller than in the measured structure from which it began. The calculation leaves out thermal and zero-point expansion.", "The strongest bonds, judged by their lengths, form separate C₄H₁₀N₂ groups, and the shortest contact between those is H–N at 2.09 Å. Between atoms other than H it is N–N at 3.10 Å.", "The relaxed crystal is itself among the listed phases, and the Materials Project or the COD lists a sample in its space group.", "No moments survive from a start with parallel spins.", "The band gap is indirect, from a point near k = (0, 0.31, 0) to a point near k = (0.19, 0.21, −0.09). At their nearest, the two edges' k-points lie 0.23 Å⁻¹ apart. The least direct gap lies at a point near k = (0.14, 0.26, −0.04). Here k is in the reciprocal axes of the conventional cell."]}, "run_times": {"relaxation_and_ground_state": ["The learned potential PET-MAD, first guess at the structure, which DFT may not use (32 atoms): 16 s on 4 vCPUs (AMD EPYC).", "r²SCAN+rVV10 single point, 2 runs (32 atoms, 36 k-points, spin-polarised): 6 to 7 s each on 16 vCPUs (AMD EPYC).", "r²SCAN+rVV10 relaxation, 5 runs (32 atoms): from 6 s (36 k-points, 2 steps) to 14 s (36 k-points, 13 steps) on 16 vCPUs (AMD EPYC), summing to 45 s.", "r²SCAN+rVV10 single point with band energies, 4 runs (32 atoms, 36 k-points): from 5 s (bands at 15 k-points) to 8 s (bands at 107 k-points) on 16 vCPUs (AMD EPYC), summing to 25 s.", "Together these used 23 vCPU-minutes."]}}